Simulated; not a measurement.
{"material": "amorphous SiO₂/largely crystalline HfO₂ with an oxide layer of 75% La and 25% B", "family": "dipole layers between amorphous silica and largely crystalline hafnia", "design": {"dopant": "B", "codopant": "La", "share": 75}, "added_cations_1e14_per_cm2": {"B": 1.81, "La": 5.44}, "method": "Learned potentials made this structure. NEP89 quenched the two films, and PET-MAD relaxed them, and then, with every mass set to 25 u, melted the middle of the stack at 5000 K, held it at 3200 K for 4.5 ps, cooled it to 1400 K in 9 ps and then to 100 K, and relaxed it. r²SCAN at 500 eV (PAW, Γ point, dipole correction) then relaxed it for up to 12 steps, towards 0.12 eV/Å. Atoms tagged 0 stayed where the potentials put them, and those tagged 2 moved as one body. The undoped stacks' and crystalline oxides' values were calculated beforehand in the DFT code, with the same PAW files. A threshold shift is the vacuum step of a blank, which is the same stack with a layer of HfO₂, less this stack's.", "check_against_measurements": "This method missed its check: for six elements, differences between mean shifts were 0.32 V off, where 0.25 was allowed and predicting no change gives 0.44. That supports a large change's direction, and not its size. The other quantities are unchecked.", "limits": "There is no silicon channel, gate metal or fixed charge, and the layer was put at the interface by hand. The potentials have no explicit long-range electrostatics. PET-MAD's energies favour large dipoles more than r²SCAN's do, so it probably exaggerates differences between layers. The slab's free faces can set its gap. The melt's height is fixed by an assumed volume for each oxide, which the added thickness mostly repeats.", "note": "This is one small glass. Its step scatters from glass to glass by 0.6 to 1.2 V, depending on the layer, so only the mean of many is a prediction. A state's shares are as the DFT code divides it among the atoms, and another division would give other shares.", "zero_of_the_shifts": "The blank only adds HfO₂ to HfO₂, which should shift nothing, yet its vacuum step lies 0.26 ± 0.05 V from that of the stack with no layer, for an unknown cause. So the zero of these shifts is unsure by about that much, and those from the blank were mostly more negative than the measured ones.", "threshold_shift_of_all_cells_V": {"mean": -0.609, "standard_error": 0.068, "cells": 127, "mean_from_the_stack_with_no_layer": -0.345}, "r2SCAN": {"vacuum_step_hafnia_less_silica_eV": -0.708, "slab_gap_eV": 3.968, "highest_filled_state_shares": {"O": 0.95, "Si": 0.0, "Hf": 0.05, "La": 0.0, "B": 0.0}, "lowest_empty_state_shares": {"O": 0.47, "Si": 0.02, "Hf": 0.07, "La": 0.43, "B": 0.01}, "threshold_shift_V": -0.937, "largest_force_left_eV_per_angstrom": 0.104, "dopants": {"B": {"effective_coordination_number": 2.95, "oxygen_bond_angstrom": 1.38, "share_of_its_oxygens_on_Si": 0.67, "share_of_its_oxygens_on_Hf": 0.0}, "La": {"effective_coordination_number": 5.36, "oxygen_bond_angstrom": 2.446, "share_of_its_oxygens_on_Si": 0.4, "share_of_its_oxygens_on_Hf": 0.64}}, "Si_O_Si_bridges": 41, "oxygens_on_one_Si": 14, "O_O_bonds": 0}, "structure_from_the_learned_potentials": {"cell_angstrom": [10.5, 10.5, 29.0], "elements": "O O O O O O Si Si Si O O O Si O Si Si Si Si O O O O O Si O O O Si O O Si O O O Si O O O Si O O Si O O O O O Si Si O Si O O O O O Si O O Si O Si O Si Si Si O O Si O O O O Hf Hf O Hf Hf O O Hf O O O Hf O O O O O O O Hf O Hf O O O O O Hf Hf O O O Hf Hf Hf O Hf O Hf O O O Hf O Hf O O O O O Hf O O O O O Hf O O Hf O Hf O O O Hf O O Hf Hf O La La O La O O O B O O La La B O O O O O O La", "tags": "11001100000011010001100001110101101101101100000100001011100001010101011112222112122221212122212121222122211211112112121221211112221211111111221211111111111111111111", "positions_angstrom": [[1.709, 6.351, 12.022], [3.477, 5.318, 10.377], [2.245, 6.961, 5.808], [9.739, 0.756, 5.021], [0.217, 1.584, 10.47], [10.388, 2.144, 13.378], [4.377, 3.445, 6.589], [8.325, 4.834, 6.369], [2.793, 5.748, 6.736], [3.972, 4.904, 5.957], [1.731, 2.239, 8.659], [9.006, 8.667, 5.349], [9.029, 1.569, 12.715], [6.083, 8.979, 12.339], [6.05, 4.673, 8.597], [7.539, 8.573, 16.799], [5.438, 9.182, 6.425], [8.047, 7.608, 6.146], [8.058, 1.578, 6.792], [2.736, 2.067, 11.108], [3.968, 7.852, 10.381], [2.16, 9.079, 7.558], [0.265, 2.458, 6.598], [9.608, 6.411, 8.38], [4.755, 3.789, 8.149], [6.926, 3.952, 9.783], [4.861, 5.788, 13.759], [0.267, 0.019, 10.901], [3.973, 8.956, 5.75], [7.94, 5.353, 11.862], [6.451, 1.424, 6.67], [6.429, 9.066, 17.899], [3.119, 4.204, 12.676], [10.213, 9.863, 7.228], [8.767, 6.665, 11.352], [1.215, 4.047, 10.748], [1.187, 9.284, 5.151], [7.843, 7.964, 11.083], [3.277, 0.54, 11.258], [9.506, 5.06, 7.482], [9.437, 6.172, 9.954], [2.347, 4.983, 11.442], [5.422, 9.258, 8.068], [1.712, 4.614, 7.208], [3.032, 2.526, 6.475], [6.487, 8.022, 6.019], [5.645, 2.652, 5.957], [4.09, 6.556, 9.475], [9.346, 2.083, 5.932], [3.34, 6.514, 8.049], [2.411, 8.58, 6.022], [6.914, 4.845, 7.216], [6.99, 7.176, 16.144], [8.411, 7.38, 7.755], [0.253, 9.471, 9.674], [9.52, 0.097, 11.959], [1.46, 2.546, 10.2], [0.404, 7.352, 8.152], [8.251, 6.157, 5.432], [1.647, 2.975, 7.23], [6.047, 0.08, 5.866], [4.699, 4.238, 13.247], [5.942, 1.275, 8.202], [7.275, 3.934, 11.378], [10.173, 9.781, 5.607], [5.603, 10.444, 9.151], [8.738, 3.546, 5.448], [4.219, 0.231, 9.996], [0.667, 8.96, 8.172], [8.251, 2.672, 11.726], [1.823, 10.218, 11.472], [7.918, 1.228, 13.86], [5.506, 1.711, 19.912], [2.05, 4.404, 22.447], [9.047, 4.398, 22.453], [0.298, 0.262, 22.155], [0.303, 6.987, 23.548], [7.36, 8.41, 19.701], [5.589, 9.44, 20.238], [7.301, 5.513, 22.168], [1.732, 1.338, 17.237], [7.301, 0.264, 22.162], [5.552, 5.844, 23.979], [0.282, 2.984, 21.964], [3.799, 1.734, 23.548], [4.917, 6.954, 19.078], [2.048, 0.594, 23.965], [0.722, 10.073, 17.819], [5.547, 3.032, 23.932], [3.78, 1.794, 18.051], [2.058, 8.287, 23.911], [3.817, 8.236, 21.959], [0.294, 1.736, 23.547], [7.389, 3.777, 18.244], [3.808, 6.99, 23.547], [0.496, 4.451, 18.303], [9.054, 8.285, 23.925], [3.88, 4.304, 18.263], [2.054, 5.848, 23.971], [2.041, 3.034, 23.914], [5.553, 9.649, 22.443], [5.864, 5.301, 18.679], [9.05, 0.589, 23.973], [3.802, 0.264, 22.153], [5.558, 8.286, 23.923], [5.381, 0.368, 18.355], [4.512, 3.082, 16.487], [5.553, 4.398, 22.455], [3.742, 9.568, 18.131], [3.824, 2.949, 19.836], [2.145, 4.106, 20.347], [2.143, 5.633, 17.965], [5.544, 0.589, 23.97], [2.001, 9.609, 20.37], [7.486, 6.447, 19.312], [7.297, 1.736, 23.555], [5.474, 4.212, 20.306], [9.049, 9.648, 22.446], [4.548, 8.464, 14.804], [9.056, 5.842, 23.977], [3.807, 2.985, 21.966], [0.005, 2.056, 16.698], [3.805, 5.511, 22.163], [0.277, 10.411, 19.699], [8.735, 8.198, 17.828], [2.563, 2.976, 16.057], [7.395, 0.982, 18.416], [9.04, 3.032, 23.93], [7.295, 2.982, 21.97], [2.051, 9.653, 22.439], [9.024, 9.433, 20.274], [0.299, 5.51, 22.162], [3.64, 8.378, 19.728], [1.535, 1.66, 19.354], [0.286, 3.238, 19.888], [7.754, 9.746, 15.726], [9.006, 4.126, 20.323], [3.334, 6.534, 16.492], [5.088, 6.661, 15.574], [2.211, 7.075, 19.202], [0.297, 8.235, 21.962], [7.305, 6.989, 23.554], [7.546, 2.514, 19.801], [7.307, 8.234, 21.964], [2.063, 1.976, 13.966], [3.697, 8.118, 12.596], [1.356, 7.885, 13.732], [8.404, 1.482, 16.403], [4.663, 3.096, 14.392], [2.192, 0.297, 15.55], [0.688, 6.639, 16.92], [0.77, 7.112, 12.799], [9.942, 7.045, 12.439], [5.835, 3.833, 12.17], [9.185, 5.813, 17.795], [5.938, 0.012, 14.189], [6.863, 8.94, 11.222], [5.629, 6.118, 9.178], [9.483, 1.625, 19.787], [6.721, 9.909, 10.212], [3.917, 0.321, 12.72], [5.598, 4.866, 16.553], [5.654, 1.357, 16.376], [1.906, 8.511, 16.201]]}, "structure_after_r2SCAN": {"cell_angstrom": [10.5, 10.5, 29.0], "elements": "O O O O O O Si Si Si O O O Si O Si Si Si Si O O O O O Si O O O Si O O Si O O O Si O O O Si O O Si O O O O O Si Si O Si O O O O O Si O O Si O Si O Si Si Si O O Si O O O O Hf Hf O Hf Hf O O Hf O O O Hf O O O O O O O Hf O Hf O O O O O Hf Hf O O O Hf Hf Hf O Hf O Hf O O O Hf O Hf O O O O O Hf O O O O O Hf O O Hf O Hf O O O Hf O O Hf Hf O La La O La O O O B O O La La B O O O O O O La", "tags": "11001100000011010001100001110101101101101100000100001011100001010101011112222112122221212122212121222122211211112112121221211112221211111111221211111111111111111111", "positions_angstrom": [[1.649, 6.332, 11.947], [3.472, 5.321, 10.37], [2.245, 6.961, 5.808], [9.739, 0.756, 5.021], [0.165, 1.564, 10.387], [10.377, 2.268, 13.128], [4.377, 3.445, 6.589], [8.325, 4.834, 6.369], [2.793, 5.748, 6.736], [3.972, 4.904, 5.957], [1.731, 2.239, 8.659], [9.006, 8.667, 5.349], [9.008, 1.588, 12.64], [6.059, 8.887, 12.266], [6.05, 4.673, 8.597], [7.617, 8.351, 16.431], [5.438, 9.182, 6.425], [8.047, 7.608, 6.146], [8.058, 1.578, 6.792], [2.682, 2.063, 11.105], [3.952, 7.872, 10.325], [2.16, 9.079, 7.558], [0.265, 2.458, 6.598], [9.608, 6.411, 8.38], [4.755, 3.789, 8.149], [6.971, 3.931, 9.706], [4.933, 5.676, 13.531], [0.231, 0.019, 10.871], [3.973, 8.956, 5.75], [7.876, 5.305, 11.829], [6.451, 1.424, 6.67], [6.391, 8.627, 17.484], [3.041, 4.167, 12.619], [10.213, 9.863, 7.228], [8.727, 6.614, 11.331], [1.171, 4.055, 10.667], [1.187, 9.284, 5.151], [7.834, 7.922, 11.009], [3.242, 0.542, 11.218], [9.506, 5.06, 7.482], [9.429, 6.134, 9.944], [2.298, 4.973, 11.386], [5.422, 9.258, 8.068], [1.712, 4.614, 7.208], [3.032, 2.526, 6.475], [6.487, 8.022, 6.019], [5.645, 2.652, 5.957], [4.089, 6.552, 9.469], [9.346, 2.083, 5.932], [3.34, 6.514, 8.049], [2.411, 8.58, 6.022], [6.914, 4.845, 7.216], [7.238, 6.964, 15.654], [8.411, 7.38, 7.755], [0.225, 9.445, 9.666], [9.492, 0.096, 11.933], [1.413, 2.534, 10.19], [0.404, 7.352, 8.152], [8.251, 6.157, 5.432], [1.647, 2.975, 7.23], [6.047, 0.08, 5.866], [4.647, 4.136, 13.085], [5.942, 1.275, 8.202], [7.235, 3.885, 11.305], [10.173, 9.781, 5.607], [5.586, 10.449, 9.145], [8.738, 3.546, 5.448], [4.187, 0.261, 9.946], [0.667, 8.96, 8.172], [8.173, 2.609, 11.635], [1.786, 10.229, 11.43], [7.971, 1.266, 13.847], [5.482, 1.314, 19.64], [2.037, 3.973, 22.105], [9.034, 3.967, 22.112], [0.285, -0.168, 21.814], [0.291, 6.557, 23.207], [7.325, 7.979, 19.329], [5.588, 9.112, 19.889], [7.288, 5.082, 21.827], [1.816, 1.068, 17.022], [7.288, -0.167, 21.821], [5.54, 5.413, 23.638], [0.27, 2.554, 21.623], [3.787, 1.304, 23.206], [5.275, 6.665, 19.079], [2.035, 0.164, 23.624], [0.759, 9.828, 17.48], [5.534, 2.601, 23.591], [3.817, 1.49, 17.767], [2.046, 7.857, 23.57], [3.804, 7.806, 21.618], [0.282, 1.305, 23.206], [7.296, 3.215, 17.902], [3.795, 6.559, 23.206], [0.42, 4.135, 17.915], [9.041, 7.854, 23.584], [4.054, 4.048, 18.039], [2.041, 5.417, 23.63], [2.029, 2.603, 23.573], [5.541, 9.218, 22.102], [6.033, 4.946, 18.455], [9.037, 0.159, 23.631], [3.79, -0.167, 21.812], [5.545, 7.855, 23.581], [5.382, -0.013, 18.097], [4.652, 2.906, 16.304], [5.54, 3.968, 22.114], [3.755, 9.152, 17.828], [3.845, 2.618, 19.535], [2.136, 3.731, 19.992], [2.193, 5.12, 17.406], [5.532, 0.158, 23.629], [1.989, 9.15, 20.008], [7.727, 6.051, 18.827], [7.284, 1.305, 23.214], [5.57, 3.791, 20.017], [9.036, 9.218, 22.104], [4.584, 8.302, 14.699], [9.044, 5.411, 23.635], [3.795, 2.554, 21.625], [0.251, 1.755, 16.04], [3.792, 5.081, 21.822], [0.272, 10.042, 19.38], [8.812, 7.988, 17.464], [2.611, 3.066, 16.086], [7.376, 0.442, 18.221], [9.028, 2.602, 23.589], [7.283, 2.552, 21.628], [2.039, 9.223, 22.098], [9.012, 9.066, 19.944], [0.287, 5.079, 21.821], [3.681, 7.933, 19.432], [1.547, 1.315, 19.109], [0.255, 2.935, 19.533], [7.791, 9.608, 15.461], [8.944, 3.653, 20.028], [3.474, 6.186, 16.133], [5.249, 6.482, 15.318], [2.462, 6.58, 18.667], [0.285, 7.804, 21.621], [7.293, 6.559, 23.213], [7.508, 2.067, 19.524], [7.294, 7.803, 21.623], [1.906, 2.006, 14.004], [3.651, 8.141, 12.523], [1.335, 7.886, 13.633], [8.53, 1.217, 16.333], [4.633, 3.005, 14.244], [2.517, 0.186, 15.382], [0.827, 6.277, 16.42], [0.73, 7.091, 12.735], [9.887, 6.982, 12.436], [5.752, 3.706, 11.99], [9.27, 5.664, 17.094], [5.943, -0.017, 14.071], [6.844, 8.884, 11.163], [5.629, 6.107, 9.193], [9.515, 1.293, 19.19], [6.706, 9.903, 10.196], [3.923, 0.261, 12.637], [5.778, 4.709, 16.341], [5.73, 1.145, 16.166], [2.167, 8.279, 16.059]]}, "run_times": ["melt and quench of 2 cells with the learned potential PET-MAD, 64 runs (164 atoms): 2,073 to 5,187 s each on 4 vCPUs (AMD EPYC, Intel Xeon).", "r²SCAN relaxation, 127 runs (164 atoms): 141 to 1,256 s each on 16 vCPUs (AMD EPYC, Intel Xeon).", "HSE06 single point, 4 runs (164 atoms): 614 to 1,033 s each on 16 vCPUs (Intel Xeon)."]}